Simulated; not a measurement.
{"formula": "LaCoPdGe2", "space_group": "I-4m2", "property": "relaxed structure and formation energy", "method": {"name": "r²SCAN", "program": "dft", "known_error": "On magnetic metals in our tests, it missed measured formation enthalpies by 0.08 eV per atom and volumes by 2% on average. Its competing phases and elements may have used any of our builds. Put on one zero, their energies agreed within 0.13 meV per atom in nine of ten, but about one magnetic run in fifty ended in another state."}, "notes": ["A learned potential took the relaxation's first steps, and DFT finished it. No distortion of lower symmetry was looked for, except any that an order of spins or orbitals brings, so the crystal may be unstable against one.", "The hull is built from a list of measured and predicted phases of these elements, in the same method. Most of those were relaxed by a learned potential and then loosely by DFT, which in a few left the potential's cell as it was.", "In our tests the cohesive energies of 22 transition metals missed by 0.4 eV per atom on average, and a compound carries its elements' errors in proportion.", "The states at the Fermi level are averaged over about 0.1 eV.", "Our list of phases has no other structure of this formula, so none was compared.", "r²SCAN puts the magnetic metals Cr, Fe and Co too low in energy beside many of their compounds, so one that has been made can seem unstable, most of all where that element is among its competing phases. In our tests, the formation energies of CoSb, Co₂P, Zr₂Co, HfCo₂, FeGe, FeSi and Cr₃Si lay about 0.1 to 0.2 eV per atom above measured ones, but those of Pt's alloys with Cr or Fe (CrPt₃, FePt, FePt₃ and Fe₃Pt) lay about as far below.", "r²SCAN can give a metal moments that are too large, or that the real one lacks, and can choose the wrong order."], "values": {"formation_energy_eV_per_atom": -0.714, "energy_above_hull_meV_per_atom": 0, "cohesive_energy_eV_per_atom": 4.82, "band_gap_eV": 0.0, "states_at_fermi_level_per_eV_per_atom": 0.39, "unenhanced_sommerfeld_coefficient_mJ_per_K2_per_mol_of_atoms": 0.92, "density_g_per_cm3": 8.01, "volume_Å3_per_atom": 18.63, "magnetic_order": "antiferromagnetic", "kind_of_order_is_decided_in_this_method": true, "net_moment_μB_per_formula_unit": 0.0, "dimensions_of_bonding": 3, "is_polar": false, "nearest_neighbours_Å": {"Co–Ge": 2.47, "Pd–Ge": 2.47, "La–Ge": 3.29}, "neighbours": {"La": "8 Ge at 3.29 Å, 4 Co at 3.33 Å and 4 Pd at 3.33 Å [2 more Ge at 3.82 Å]", "Co": "4 Ge at 2.47 Å, 4 Pd at 3.01 Å and 4 La at 3.33 Å", "Pd": "4 Ge at 2.47 Å, 4 Co at 3.01 Å and 4 La at 3.33 Å", "Ge": "2 Co at 2.47 Å, 2 Pd at 2.47 Å, 1 Ge at 2.62 Å and 4 La at 3.29 Å [1 more La at 3.82 Å]"}, "lowest_mixture_of_other_formulas": [{"formula": "LaCo2Ge2", "space_group": "I4/mmm", "share_of_atoms": 0.5, "formation_energy_eV_per_atom": -0.537, "structure_is_from": "the Materials Project"}, {"formula": "LaPd2Ge2", "space_group": "I4/mmm", "share_of_atoms": 0.5, "formation_energy_eV_per_atom": -0.886, "structure_is_from": "the Materials Project"}], "energy_above_that_mixture_meV_per_atom": -2}, "structure": {"cell": {"a": 4.263, "c": 10.25}, "sites": [["La", "2a", 0, 0, 0], ["Co", "2c", 0, 0.5, 0.25], ["Pd", "2d", 0, 0.5, 0.75], ["Ge", "4e", 0, 0, 0.3722]], "relaxed_in": "r²SCAN", "before_relaxation": {"source": "a calculated one from the Alexandria database", "space_group": "I-4m2", "cell": {"a": 4.256, "c": 10.303}, "sites": [["La", "2a", 0, 0, 0], ["Co", "2c", 0, 0.5, 0.25], ["Pd", "2d", 0, 0.5, 0.75], ["Ge", "4e", 0, 0, 0.3731]]}}, "notes_on_the_results": {"notes": ["The formation energy is relative to double hcp La, ferromagnetic fcc Co (lower in r²SCAN than its usual form), fcc Pd (ferromagnetic in r²SCAN, unlike the real metal; the moments lower that metal by about 10 meV per Pd atom) and diamond Ge."]}, "run_times": {"relaxation_and_ground_state": ["The learned potential PET-OMat, first guess at the structure, which DFT may not use (5 atoms): 10 s on 4 vCPUs (AMD EPYC).", "r²SCAN single point, 7 runs: from 5 s (5 atoms, 128 k-points, spin-polarised) to 37 s (10 atoms, 256 k-points, spin-polarised, light settings) on 4 vCPUs (AMD EPYC), summing to 2.5 min.", "r²SCAN single point, 2 runs (10 atoms, spin-polarised): 18 s (256 k-points, light settings) and 20 s (512 k-points) on 16 vCPUs (AMD EPYC).", "r²SCAN relaxation (5 atoms, 400 k-points, spin-polarised, 5 steps): 26 s on 4 vCPUs (AMD EPYC).", "r²SCAN relaxation (10 atoms, 192 k-points, spin-polarised, 4 steps): 19 s on 16 vCPUs (AMD EPYC).", "r²SCAN single point with band energies (10 atoms, 512 k-points, bands at 250 k-points, spin-polarised): 41 s on 16 vCPUs (AMD EPYC).", "Together these used 38 vCPU-minutes."]}}